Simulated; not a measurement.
{"formula": "CdPdF6", "space_group": "R-3", "property": "point defect", "of": {"defect": "Cl on F's site"}, "method": {"name": "r²SCAN supercell at one k-point, searched from several starting structures in PBEsol, corrected for its size, and set against HSE06's band edges", "program": "VASP 6.6.1, with our DFT code for the band edges and the permittivity, and pydefect 0.10.1 for the correction"}, "notes": ["Charges from +2 to −2 were calculated, in a supercell of 64 atoms whose images lie 10.2 Å apart. There, at one mean-value k-point, away from Γ, VASP relaxed 15 defect structures with PBEsol, and then, with r²SCAN, the best at each charge that the defect held. A relaxation stops, often at its first step in the second functional, once it is predicted to gain under 4 meV more in the first or 8 meV in the second, and that gain is counted. One that runs out of steps may have up to 50 meV left. The size correction (after Kumagai and Oba) uses a static permittivity of 5.4 to 6.2 by axis.", "An electron that might trap itself beside it wasn't sought. Only the nearest neighbours are listed, so longer bonds may be left out.", "The remaining notes are on the crystal's structure and ground state.", "In our tests on compounds of Rh, Ir, Pd, Pt or Au with oxygen or a halogen, the gap in r²SCAN was typically 30 to 50% narrower than HSE06's, which may itself be too wide."], "caution": "Some of these results are doubtful; see the notes after them.", "values": {"stable_charges": null, "transition_levels": null, "formation_energy_with_fermi_level_at_valence_band_top_eV": null, "formation_energy_with_fermi_level_in_mid_gap_eV": null}, "structure": {"cell": {"a": 5.085, "c": 14.476}, "sites": [["Cd", "3a", 0, 0, 0], ["Pd", "3b", 0, 0, 0.5], ["F", "18f", 0.0217, 0.3673, 0.0892]], "relaxed_in": "r²SCAN", "starting_structure": "a calculated one from the Materials Project"}, "ground_state": {"method": "r²SCAN", "program": "our DFT code", "energy_above_hull_meV_per_atom": 0, "magnetic_order": "none"}, "notes_on_the_results": {"notes": ["The band edges are HSE06's, by our DFT code, 4.1 eV apart. Aligned by the mean electrostatic potential, HSE06's valence-band top lies 1.27 eV below r²SCAN's, and its conduction-band bottom 0.51 eV above r²SCAN's, whose gap is 2.31 eV with the supercell's settings. Unless it is said below, a deep level stays put while those edges move, so its depth changes by that edge's shift.", "The defect's levels aren't settled, since at a charge of −2 a run didn't finish or didn't settle.", "The study goes on without counting those runs of the defect, so none of the numbers below is settled. That leaves no calculated state at a charge of −2, though one there may be stable. It may lie far lower, so any formation energy below may be far too high, and any charge beyond those that were calculated is a guess. As the Fermi level rises through the gap, the defect's charge goes from +1 to 0. (+1/0) lies 1.14 eV above the valence-band top and 2.94 eV below the conduction-band bottom.", "At a charge of 0, it has 1 Pd at 2.21 Å and 1 Cd at 2.52 Å, where F had 1 Pd at 1.92 Å and 1 Cd at 2.23 Å, and lies 0.3 Å off the site. At a charge of +1, with one unpaired electron and 32% of the atoms' spin on one Cl, it has 1 Pd at 2.22 Å and 1 Cd at 2.64 Å, where F had 1 Pd at 1.92 Å and 1 Cd at 2.23 Å, and lies 0.4 Å off the site.", "Formation energy, not settled: 1.41 eV with the Fermi level in mid-gap (0.26 eV at the valence-band top and 1.41 eV at the conduction-band bottom), under the conditions of growth that favour the defect most, with chemical potentials, counted from the elements at 0 K, of −1.20 eV for Cl and −1.52 eV for F, in equilibrium with Cl₂ gas at 1000 K and 1 bar, solid CdF₂ from the Materials Project and solid PdF₃ from our own calculations.", "At a charge of +1 the defect can capture an electron from the conduction-band bottom, which frees 2.94 eV. Its luminescence isn't settled, since its levels aren't, so these numbers are only for information. The atoms then move, by 3.1 amu^½ Å in mass-weighted distance, and give 0.41 eV to phonons, so the emission peaks at 2.53 eV. Of that relaxation, 0.24 eV is the correction for the cell's size, mostly for the ions' polarisation beyond it. The motion and its forces are only those within the cell. By the forces that set off that motion, the phonons' mean energy is 38 meV, and so the Huang–Rhys factor is 11. That makes the band 0.29 eV wide at half its height in the cold, and 0.37 eV at 300 K. The two states' parabolas cross 4.0 eV up, which is the classical barrier to capture without light. Any error in HSE06's gap passes into these energies.", "At a charge of −2 at least one starting structure didn't settle, or rearranged the whole cell, and is left out."], "on_the_method": {"known_error": "This sort of defect wasn't checked systematically, but donors' levels deeper than 0.1 eV were 0.4 eV from measured ones on average, and anion vacancies' 0.6 eV; formation energies were 0.5 eV off for Schottky and Frenkel pairs, nearly all in halides, and a like calculation of neutral oxygen vacancies was 0.8 eV off."}}, "run_times": {"this_property": ["Our DFT code, r²SCAN single point (8 atoms, 98 k-points): 5 s on 4 vCPUs (Intel Xeon).", "Our DFT code, HSE06 single point with band energies (8 atoms, 98 k-points, bands at 1 k-point): 40 s on 16 vCPUs (Intel Xeon).", "Our DFT code, r²SCAN single point with band energies (8 atoms, 196 k-points, bands at 4 k-points): 10 s on 4 vCPUs (Intel Xeon).", "Our DFT code, r²SCAN DFPT Γ-point phonons, permittivity and Born charges with their ground state (8 atoms, 162 k-points, further k-points of its own for the field's response): 20 s on 16 vCPUs (Intel Xeon).", "pydefect, finite-size charge corrections, 17 runs: 2 to 4 s each on 4 vCPUs, summing to 39 s.", "Its runs, timed or not, include those on the perfect crystal, and any on an element, but not those behind its hull of competing phases."]}}